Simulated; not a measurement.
{"formula": "Sb2Se3", "space_group": "C2/m", "property": "point defect", "of": {"defect": "Sn on Sb's site", "site": ["Sb", "4i", 0.1142, 0, 0.4524]}, "method": {"name": "HSE06 supercell at one k-point, with the atoms held where r²SCAN+rVV10 left them after a search in PBEsol, and corrected for its size", "program": "VASP 6.6.1, with our DFT code for the band gap and the permittivities, our DFT code for the step to the valence-band top, and pydefect 0.10.1 for the correction", "known_error": "Twenty donors' levels were 0.13 eV from measured ones on average, but the eight deeper than 0.1 eV were 0.3 off and the worst 1.2. Any check of this hybrid's levels against measurement, here or in the notes, used r²SCAN's step from the supercell's highest filled level to the valence-band top. None was repeated with the hybrid's own step, which is used here. That step is calculated in our DFT code, and is taken to be the same in VASP."}, "notes": ["Only the nearest neighbours are listed, so longer bonds may be left out.", "The remaining notes are on the crystal's structure and ground state.", "Without spin–orbit coupling, a narrow gap in r²SCAN+rVV10 of a compound of Sb, Te, Hg or Tl can be too wide as well as too narrow."], "caution": "Some of these results are doubtful; see the notes after them.", "structure": {"cell": {"a": 14.096, "b": 4, "c": 9.913, "beta": 96.68}, "sites": [["Sb", "4i", 0.1142, 0, 0.4524], ["Sb", "4i", 0.3044, 0, 0.8632], ["Se", "4i", 0.1245, 0, 0.9616], ["Se", "4i", 0.2761, 0, 0.3452], ["Se", "4i", 0.4689, 0, 0.7088]], "relaxed_in": "r²SCAN+rVV10", "starting_structure": "a guess, made by putting other elements into another crystal's structure, and relaxing or resizing it with learned potentials"}, "values": {"host_band_gap_eV": 0.83, "stable_charges": [1, -1], "transition_levels": [{"charges": "+1/-1", "above_valence_band_eV": 0.18, "below_conduction_band_eV": 0.65}]}, "ground_state": {"method": "r²SCAN+rVV10", "program": "our DFT code", "energy_above_hull_meV_per_atom": 16, "magnetic_order": "none"}, "notes_on_the_results": {"notes": ["Charges from +1 to −1 were calculated, in a supercell of 50 atoms whose images lie 9.9 Å apart. There, at one mean-value k-point, away from Γ, VASP relaxed ten defect structures with PBEsol, and then, with r²SCAN+rVV10, the best at each charge that the defect held. A relaxation stops, often at its first step in the second functional, once it is predicted to gain under 4 meV more in the first or 8 meV in the second, and that gain is counted. One that runs out of steps may have up to 50 meV left. The size correction (after Kumagai and Oba) uses a static permittivity of 19 to 121 by axis. Of two sites it is on the one that is lowest at a charge of −1, by 0.19 eV in PBEsol. Its other charges were started only there, and on another site its levels may differ.", "VASP then ran HSE06 on three of the defect's structures and on the perfect cell, with the atoms held. Those are the states that were stable in r²SCAN or might become so, and the hybrid hasn't tested any other charge. The valence-band top is the perfect cell's highest level, moved by HSE06's own step from its k-point to the true top, and the gap of 0.8 eV is HSE06's by our DFT code. These values leave out spin–orbit coupling, which narrows the ground state's gap by 0.07 eV. The step from the perfect cell's highest filled level to the valence-band top is 0.30 eV, by two HSE06 runs in our DFT code on r²SCAN+rVV10's structures: the perfect supercell at its one k-point, and the crystal's own cell on a k-mesh. Having only one k-point shifts that level, usually downwards through the exact exchange, and counting the step from it cancels that error.", "As the Fermi level rises through the gap, the defect's charge goes from +1 to −1. (+1/−1) lies 0.18 eV above the valence-band top and 0.65 eV below the conduction-band bottom. It takes more than one electron at once (negative U), and there the charge 0 lies 0.18 eV higher by a hydrogen-like estimate.", "Counting from the valence-band top, the study from r²SCAN+rVV10's energies, in the same gap, has (+1/−1) at 0.12 eV.", "At a charge of −1, it has 5 Se at 2.71 to 3.11 Å and 1 Sb at 3.25 Å, where Sb had 5 Se at 2.63 to 3.11 Å. At a charge of +1, it has 5 Se at 2.56 to 2.80 Å, where Sb had 5 Se at 2.63 to 3.11 Å, and lies 0.5 Å off the site.", "The remaining notes are on the crystal's structure and ground state.", "The crystal lies 16 meV per atom above another structure of this formula, a measured one (COD 1537807) in space group Pnma, whose strongest bonds, judged by their lengths, form chains."]}, "run_times": {"this_property": ["Our DFT code, r²SCAN single point, 2 runs (10 atoms): 9 s (40 k-points) and 14 s (144 k-points) on 4 vCPUs (AMD EPYC).", "Our DFT code, r²SCAN single point with band energies (10 atoms, 96 k-points, bands at 141 k-points): 16 s on 16 vCPUs (AMD EPYC).", "Our DFT code, r²SCAN single point with band energies, 4 runs (10 atoms): from 12 s (96 k-points, bands at 10 k-points) to 18 s (96 k-points, bands at 39 k-points) on 4 vCPUs (AMD EPYC), summing to 61 s.", "Our DFT code, HSE06 single point with band energies (10 atoms, 60 k-points, bands at 7 k-points): 3.3 min on 16 vCPUs (AMD EPYC).", "Our DFT code, r²SCAN DFPT Γ-point phonons, permittivity and Born charges with their ground state (10 atoms, 144 k-points, further k-points of its own for the field's response): 2.8 min on 16 vCPUs (AMD EPYC).", "pydefect, finite-size charge corrections, 11 runs: 2 to 3 s each on 4 vCPUs, summing to 29 s.", "Our DFT code, HSE06 single point of the perfect supercell for the step to the valence-band top (50 atoms, 1 k-point): 13 s on 16 vCPUs (Intel Xeon).", "Our DFT code, HSE06 single point with band edges for the step to the valence-band top (10 atoms, 84 k-points): 28 s on 16 vCPUs (Intel Xeon).", "Its runs, timed or not, include those on the perfect crystal, and the semilocal search for the defect's structures."]}}